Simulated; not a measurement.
{"formula": "CaAlF5", "space_group": "C2/c", "property": "Seebeck coefficient against doping and temperature", "of": {"carriers": "holes"}, "method": {"name": "Boltzmann equation at a constant relaxation time, on HSE06's bands with spin–orbit coupling, as our own script fitted them to its levels and r²SCAN's", "program": "The DFT code and BoltzTraP2 26.3.1"}, "notes": ["BoltzTraP2 interpolated the bands from 125 k-points that symmetry leaves distinct, and misses further points near the edges by about 1 meV.", "Each mass is that of one parabolic band with as many holes and the same conductivity or Seebeck coefficient.", "The values without an axis are for grains of all orientations side by side. In so low a symmetry the axes are the conductivity's principal ones, which are found anew at each doping and temperature.", "While one sign of carrier conducts, the coefficient depends on how the relaxation time changes with energy, and not on its length. The second set of values has scattering in proportion to the density of states, which in doped crystals missed measurements by more, nearly always falling short, and sometimes had the wrong sign.", "Doping only moves the Fermi level in the static crystal's bands, which is crude at 10²¹ per cm³. Phonon drag and polarons are left out, and whether the crystal can be so doped or so heated isn't calculated.", "The remaining notes are on the crystal's structure and ground state.", "The gap of a halide in r²SCAN is typically 25 to 35% too narrow, by our tests."], "caution": "Some of these results are doubtful; see the notes after them.", "structure": {"cell": {"a": 8.722, "b": 6.311, "c": 7.324, "beta": 114.95}, "sites": [["Ca", "4e", 0, 0.4553, 0.25], ["Al", "4a", 0, 0, 0], ["F", "4e", 0, 0.0598, 0.25], ["F", "8f", 0.0123, 0.2836, 0.9725], ["F", "8f", 0.2219, 0.0188, 0.6139]], "relaxed_in": "r²SCAN", "starting_structure": "a measured one from the Crystallography Open Database"}, "values": {"net_doping_per_cm3": [1e+18, 1e+19, 1e+20, 1e+21], "seebeck_coefficient_microvolt_per_K": {"300 K": [762, 564, 368, 186], "600 K": [844, 646, 448, 252], "900 K": [881, 683, 484, 287]}, "seebeck_coefficient_with_scattering_by_density_of_states_microvolt_per_K": {"300 K": [676, 478, 282, 109], "600 K": [791, 593, 395, 206], "900 K": [848, 650, 452, 258]}, "seebeck_coefficient_by_axis_microvolt_per_K": {"best conducting": {"300 K": [775, 576, 380, 199], "600 K": [846, 647, 449, 252], "900 K": [873, 675, 476, 278]}, "second": {"300 K": [744, 546, 349, 165], "600 K": [826, 628, 430, 234], "900 K": [867, 669, 470, 273]}, "third": {"300 K": [760, 562, 366, 181], "600 K": [886, 688, 490, 300], "900 K": [936, 738, 540, 344]}}, "conductivity_over_relaxation_time_1e18_per_ohm_m_s": {"300 K": [0.0033, 0.032, 0.32, 2.8], "600 K": [0.0021, 0.021, 0.21, 2.0], "900 K": [0.0016, 0.016, 0.16, 1.5]}, "conductivity_over_relaxation_time_by_axis_1e18_per_ohm_m_s": {"best conducting": {"300 K": [0.0051, 0.051, 0.51, 4.6], "600 K": [0.0035, 0.035, 0.35, 3.4], "900 K": [0.0027, 0.027, 0.26, 2.6]}, "second": {"300 K": [0.0036, 0.036, 0.35, 2.9], "600 K": [0.002, 0.02, 0.19, 1.8], "900 K": [0.0014, 0.014, 0.14, 1.3]}, "third": {"300 K": [0.001, 0.01, 0.1, 0.86], "600 K": [0.00076, 0.0076, 0.075, 0.73], "900 K": [0.00074, 0.0074, 0.074, 0.73]}}, "fermi_level_below_the_valence_band_top_eV": {"300 K": [-0.17, -0.11, -0.05, 0.02], "600 K": [-0.4, -0.28, -0.16, -0.04], "900 K": [-0.65, -0.47, -0.29, -0.11]}, "conductivity_mass_in_electron_masses": {"300 K": [8.7, 8.7, 8.8, 10], "600 K": [14, 14, 14, 14], "900 K": [18, 18, 18, 18]}, "seebeck_mass_in_electron_masses": {"300 K": [8.0, 8.0, 8.1, 8.5], "600 K": [7.6, 7.6, 7.6, 7.5], "900 K": [6.7, 6.7, 6.7, 6.6]}, "highest_power_factor_over_relaxation_time_1e10_W_per_m_K2_s": {"300 K": 9.7, "600 K": 12, "900 K": 13}, "doping_at_that_power_factor_per_cm3": {"300 K": 1e+21, "600 K": 1e+21, "900 K": 1e+21}, "seebeck_coefficient_at_that_power_factor_microvolt_per_K": {"300 K": 186, "600 K": 252, "900 K": 287}, "gap_of_these_bands_eV": 9.63}, "ground_state": {"method": "r²SCAN", "program": "dft", "energy_above_hull_meV_per_atom": 5, "magnetic_order": "none"}, "notes_on_the_results": {"notes": ["The holes are so heavy that they may hop rather than move in bands, which the calculation assumes.", "The bands are r²SCAN's, corrected by a fit to HSE06's own levels at 54 k-points. Near the edges the fit misses a point that is left out of it by about 1 meV, on average.", "The bands have a gap of 9.63 eV, against a gap of 8.21 eV in r²SCAN with spin–orbit coupling.", "Within 0.3 eV of their top, the valence bands have maxima at Γ (one valley), at the zone-boundary point k = (0, 0, 0.5) (one valley, 0.08 eV lower) and at a point near k = (0.42, 0, 0.03) (2 valleys, 0.19 eV lower). Here k is in the reciprocal axes of the conventional cell. Valleys with a barrier of under 15 meV between them count as one.", "The highest power factor is sought among the dopings of 10¹⁷ to 10²¹ per cm³ that give the coefficient the carriers' own sign, and leave the Fermi level within 0.5 eV of the gap. At 300, 600 and 900 K it is still rising at one of those limits."], "on_the_method": {"known_error": "In our only tests with gaps over 1 eV in r²SCAN, on three oxides and TiCoSb, whose gaps reach 2.2 eV, it fell short of all 14 measured coefficients, typically by a third."}}, "run_times": {"this_property": ["r²SCAN+SOC single point with band energies, 4 runs (14 atoms, 60 k-points): from 8 s (bands at 5 k-points) to 22 s (bands at 72 k-points) on 16 vCPUs (AMD EPYC), summing to 55 s.", "Gaussian-process model of a hybrid's correction to the bands, 3 runs: 1 to 2 s each on 4 vCPUs (Intel Xeon), summing to 5 s.", "HSE06+SOC single point with band energies, 2 runs (14 atoms, 18 k-points, light settings): 1.8 min (bands at 20 k-points) and 2.2 min (bands at 26 k-points) on 16 vCPUs (AMD EPYC).", "BoltzTraP2, band interpolation and Boltzmann transport (14 atoms, 12 bands, 125 irreducible k-points): 6 s on 4 vCPUs (Intel Xeon).", "BoltzTraP2, band interpolation and search for valleys (14 atoms, 12 bands, 125 irreducible k-points): 3 s on 4 vCPUs (Intel Xeon).", "Together these used 80 vCPU-minutes."]}}